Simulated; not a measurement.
{"formula": "Ag2NbO2(PO4)", "space_group": "C2/m", "property": "elastic stiffness", "method": {"name": "r²SCAN, from the stresses under small strains with the atoms relaxed, at 0 K", "program": "dft", "known_error": "In our tests of r²SCAN on semiconductors and insulators without moments, the bulk modulus was typically 6% from the measured one (167 crystals), and the shear modulus 4%, mostly too high (57)."}, "notes": ["The remaining notes are on the crystal's structure and ground state.", "r²SCAN puts Cu's and Ag's filled d levels too high, so such a compound's gap is typically 0.8 to 1.5 eV too narrow, and can close."], "caution": "Some of these results are doubtful; see the notes after them.", "values": {"bulk_modulus_GPa": null, "shear_modulus_GPa": null, "young_modulus_GPa": null, "poisson_ratio": null, "elastically_stable": null, "elastic_constants_GPa": null, "density_g_per_cm3": 5.43}, "structure": {"cell": {"a": 12.91, "b": 6.504, "c": 6.356, "beta": 87.28}, "sites": [["Ag", "8j", 0.1365, 0.2451, 0.1145], ["Nb", "4i", 0.387, 0, 0.408], ["P", "4i", 0.1512, 0, 0.6567], ["O", "4i", 0.0993, 0, 0.8761], ["O", "4i", 0.2709, 0, 0.6669], ["O", "4i", 0.3067, 0, 0.1871], ["O", "4i", 0.4782, 0, 0.705], ["O", "8j", 0.119, 0.1912, 0.5318]], "relaxed_in": "r²SCAN", "starting_structure": "a calculated one from the Open Quantum Materials Database"}, "ground_state": {"method": "r²SCAN", "program": "dft", "energy_above_hull_meV_per_atom": 26, "magnetic_order": "none"}, "notes_on_the_results": {"notes": ["A strain of about 1% moves atoms by up to 0.83 Å, too far for the stresses to be taken as linear in it, so there are no reliable elastic constants. The crystal is very soft along that motion, or unstable. Atoms of the site Ag move furthest, one of them roughly along a, under the strain ε₅ = −1.5%, ε₆ = +1.5% (x along a and y in the plane of a and b).", "A linear fit to the stresses all the same gives, in GPa, C₁₁ = 77.8, C₁₂ = 23.5, C₁₃ = 27.0, C₂₂ = 215, C₂₃ = 40.5, C₃₃ = 96.1, C₄₄ = 3.7, C₅₅ = 4.9, C₆₆ = 2.1, C₁₅ = 12.5, C₂₅ = 22.4, C₃₅ = 15.4, C₄₆ = −11.6 (atoms relaxed under strains of about 1%, x along a and y in the plane of a and b). By those the crystal would be mechanically unstable, but such a fit can't show that it is. These numbers may be far off, and don't count as results."]}, "run_times": {"this_property": ["r²SCAN relaxation in a fixed cell for the elastic constants, 8 runs (20 atoms, 70 k-points): from 11 s (8 steps) to 46 s (14 steps) on 16 vCPUs, summing to 3.5 min."]}}